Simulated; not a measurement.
{"formula": "TlFe2Cl8", "space_group": "C2/m", "property": "refractive index and optical absorption", "method": {"name": "r²SCAN+U+rVV10 by independent particles, moved to HSE06's gap, without excitons, local fields, phonons or spin–orbit coupling", "program": "dft", "known_error": "We have no test on magnets, and in our tests on 54 other crystals with direct gaps over 1.2 eV, it missed the refractive index measured below the gap by 3% on average."}, "notes": ["In a magnet one shift for all transitions is crude, and those within an ion's own shell, which colour many such crystals, are missing. Local fields would lower the index and the absorption most for light polarised perpendicular to its chains. If p, d or f levels of Tl form a band edge, spin–orbit coupling mixes them, which can brighten a weak or forbidden transition, though not one that parity forbids, and can shrink the spread between polarisations.", "The onsets share the error of HSE06's gap. In our tests on 44 magnetic insulators of 3d metals, HSE06 missed the measured gap, mostly an edge of absorption, by 0.7 eV on average, and was usually too wide.", "The remaining notes are on the crystal's structure and ground state.", "In our tests on five chlorides and bromides, the gap in r²SCAN with a U was up to 1.5 eV too narrow.", "r²SCAN+U+rVV10 can choose the wrong magnetic order, or give one to a crystal that really has none."], "values": {"refractive_index_at_long_wavelengths": 2.14, "electronic_permittivity": 4.59, "refractive_index_at_589_nm": 2.84, "refractive_index_at_589_nm_by_polarisation": {"along b": 2.05, "at 39° from c": 2.93, "at 28° from a": 3.41}, "birefringence_at_long_wavelengths": 0.379, "birefringence_at_589_nm": 1.358, "abbe_number": null, "onset_of_direct_absorption_at_1_per_μm_eV": 1.14, "onset_above_band_gap_eV": 0.05, "onset_of_direct_absorption_at_10_per_μm_eV": 2.09, "direct_absorption_at_589_nm_per_μm": 12, "efficiency_of_an_ideal_solar_cell_0.5_μm_thick_by_direct_absorption_percent": 21.1}, "structure": {"cell": {"a": 12.76, "b": 7.397, "c": 6.576, "beta": 101.14}, "sites": [["Tl", "2a", 0, 0, 0], ["Fe", "4i", 0.1985, 0, 0.6612], ["Cl", "4i", 0.1781, 0, 0.3167], ["Cl", "4i", 0.369, 0, 0.7732], ["Cl", "8j", 0.1108, 0.2295, 0.7713]], "relaxed_in": "r²SCAN+U+rVV10 (U = 2.5 eV on Fe)", "starting_structure": "a calculated one from the Alexandria database"}, "ground_state": {"method": "r²SCAN+U+rVV10", "program": "dft", "energy_above_hull_meV_per_atom": 87, "magnetic_order": "antiferromagnetic"}, "notes_on_the_results": {"notes": ["Every transition is moved up by 0.50 eV, which makes the least direct gap 1.14 eV, as in HSE06. The band gap in HSE06 is 1.09 eV, and without phonons nothing is absorbed between the two.", "The transition across r²SCAN+U+rVV10's least direct gap is weak: its Kane energy 2|p|²/m is 0.05 eV, as a mean over polarisations. The first transition at that point whose mean Kane energy is 1 eV or more lies 2.93 eV higher.", "Some polarisation reaches 1 per μm at 1.14 eV, and at 1.24 eV all of them do, a spread of 0.10 eV. The first polarisation lies at 5° from a and the last nearly perpendicular to the ab plane, 88° apart.", "Up to 8 eV, the mean ε₂, smoothed by 0.1 eV, has peaks of 1.2 at 1.2 eV, 4.2 at 2.3 eV, 3.9 at 3.7 eV and 1.6 at 6.2 eV.", "Light of 589 nm lies above the direct gap, so the index there is the real part of a complex one, which we haven't tested and which can change fast with the wavelength. The mean index doesn't rise from 656 nm to 486, where it is 2.43 and 2.11, so it has no Abbe number.", "The mean indices, the absorption, its onsets and the efficiency are from n and k averaged over the three principal polarisations, whose permittivities are the eigenvalues of the complex tensor. The electronic permittivity is the mean of those eigenvalues in the static limit, and so needn't be the mean index squared. At 589 nm the three polarisations have indices of 2.05, 2.96 and 3.51, and coefficients 4πk/λ of 0.93, 0.35 and 36 per μm. The principal polarisations aren't all linear here, so their indices differ from those of linear ones, which give the birefringence. The onsets that are given for single polarisations are for linear ones, which needn't be these. Where the polarisations differ much, a real film or powder can be far from their mean, depending on its grains' size and orientation.", "Sunlight (AM1.5G) offers 44.3 mA/cm² above the band gap of 1.09 eV, of which a film 500 nm thick on a mirror, with no reflection at its front, absorbs 28.9. With only the radiative loss of a perfect absorber with that gap, a film's efficiency would be 21.1%."]}, "run_times": {"this_property": ["HSE06 single point with band energies (22 atoms, 18 k-points, bands at 6 k-points, spin-polarised): 32 s on 32 vCPUs (Intel Xeon).", "PBEsol+U single point (22 atoms, 4 k-points, spin-polarised): 12 s on 4 vCPUs (Intel Xeon).", "HSE06 single point (22 atoms, 18 k-points, spin-polarised): 40 s on 32 vCPUs (Intel Xeon).", "r²SCAN+U+rVV10 single point with independent-particle optics (22 atoms, 72 k-points, 230 bands, k·p interpolation between the k-points, spin-polarised): 79 s on 16 vCPUs (AMD EPYC).", "r²SCAN+U+rVV10 single point with independent-particle optics (22 atoms, 72 k-points, 1 k-point for the optics, 54 empty bands, spin-polarised): 77 s on 16 vCPUs (Intel Xeon).", "Together these used 81 vCPU-minutes."]}}